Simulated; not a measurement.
{"formula": "Sr2Pd4PtGe3", "space_group": "P-4m2", "property": "band gap", "method": {"name": "HSE06, without phonons or spin–orbit coupling", "program": "dft", "known_error": "In our tests HSE06 closed several narrow gaps, of up to 0.3 eV, and an optical one of 0.75 eV. A zero can also be false where the real crystal has a lower symmetry."}, "values": {"band_gap_eV": 0.0, "band_gap_with_spin_orbit_eV": null}, "structure": {"cell": {"a": 4.365, "c": 10.381}, "sites": [["Sr", "2g", 0, 0.5, 0.258], ["Pd", "1a", 0, 0, 0], ["Pd", "1b", 0.5, 0.5, 0], ["Pd", "2g", 0, 0.5, 0.6448], ["Pt", "1c", 0.5, 0.5, 0.5], ["Ge", "1d", 0, 0, 0.5], ["Ge", "2g", 0, 0.5, 0.8801]], "relaxed_in": "r²SCAN", "starting_structure": "a calculated one from the Alexandria database"}, "ground_state": {"method": "r²SCAN", "program": "dft", "energy_above_hull_meV_per_atom": 112, "band_gap_eV": 0.0, "band_gap_with_spin_orbit_eV": 0.0, "magnetic_order": "none"}, "notes_on_the_results": {"notes": ["HSE06 with spin–orbit coupling wasn't run, since so plain a metal would have no gap with it either."]}, "run_times": {"this_property": ["HSE06 single point with band energies (10 atoms, 72 k-points, bands at 7 k-points): 64 s on 16 vCPUs (Intel Xeon)."]}}